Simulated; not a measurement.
{"property": "core-level binding energies and their shifts (XPS)", "surface": "α-cristobalite SiO₂(101) with 4.9 single silanols per nm²", "species": "What this step leaves on the surface.", "step": "Surface group's replacement, on α-cristobalite SiO₂(101) with 4.9 single silanols per nm²: CF₃COOH replaces a surface OH with O₂CCF₃, releasing H₂O", "equation": "OH* + CF₃COOH → O₂CCF₃* + H₂O", "notation": "A star marks what is bound to the surface.", "molecules": ["CF₃COOH, trifluoroacetic acid", "H₂O, water"], "structure_from": "r²SCAN+rVV10 in our DFT code relaxed it, after a search with a learned potential. In that functional the step's energy is +0.01 eV, where a negative one is downhill. That doesn't show that the step occurs, and the product may have lower forms.", "series": ["Core levels after a step on several surfaces: CF₃COOH replaces a surface OH with O₂CCF₃, releasing H₂O, changing the surface", "Core levels after a step on α-cristobalite SiO₂(101) with 4.9 single silanols per nm²: HY replaces a surface OH with Y, releasing H₂O, changing the molecule HY"], "slab": "The slab was cut from the bulk crystal, with two sheets of tetrahedra. Its lowest layers are held at the bulk's places, and their cut bonds are capped with H. Its top was annealed with the learned potential PET-MAD-S 1.6, and r²SCAN+rVV10 then chose among several forms. Here its cell has 65 O, 32 Si, 15 H, 2 C and 3 F in all, on 1.63 nm², which makes 0.61 of the added species per nm².", "definition": "A binding energy is the energy that takes one electron out of that atom's core shell, with the other electrons relaxed and the nuclei held, as in the main line of an X-ray photoelectron spectrum (XPS). It counts from the clean face's vacuum level, with the substrate's own lines held where they are on the clean face, as spectra are aligned in practice. A measured spectrum counts from the sample's Fermi level, and so lies several eV lower, so it's the distances between the lines here, the substrate's included, that compare with one. A shift is this line less the other, so that a positive one is a higher binding energy. Its initial-state part is the change in the depth of the shell's Kohn–Sham level without a hole, and its final-state part is the rest, which is negative where the hole is better screened. Satellites, multiplets and vibrations are left out.", "method": "Plane-wave PAW DFT in VASP 6.6.1, in r²SCAN, HSE06 and PBEsol, all on that one structure, with a cutoff of 450 eV, real-space projectors, Gaussian smearing of 0.05 eV, the Γ point, and the Coulomb kernel cut off across the vacuum. The PAW files are O, Si_GW, H, C and F. Each energy is the difference of two self-consistent total energies, with and without the hole (ΔSCF). The hole is spherical and has no spin, and the rest of the core is frozen. The runs have no spin. The electron leaves the slab. Our own classical correction turns the thin slab, with a hole in every cell, into a thick solid with one hole. It treats the hole as a charge in a layered dielectric (after Komsa and Pasquarello, Phys. Rev. Lett. 110, 095505, 2013), whose permittivity is the slab's own answer to a field in r²SCAN. With a hole the bands' fillings are held, with few or no empty bands, so VASP's warnings of too few bands and of their order are expected. The energy is minimised until a step gains under 3 meV, or for at most 16 steps (twice, if those still gain over 30), in PBEsol from the ground state's orbitals, and then in each other functional from the last one's. That aims at the state which grows out of the ground state, though where the hole pulls an empty level down, electrons can drift into it. Charges are Bader's, from critic2, and count the hole's own. They're only a rough guide to a shift, since a hole makes its atom's basin swell, and the border between two atoms of one element moves easily. So a species' gain of Bader electrons overstates what the hole draws from the slab, most of all where its atom is bonded to the surface. A bond here is a distance within about 0.4 Å of the sum of two covalent radii.", "scale": "The calculation gives only differences, so each functional is made to match one measured line of each element, which no shift depends on: O 1s at 539.9 eV in H2O gas (as given by Ozaki et al., 2016); F 1s at 694.31 eV in HF gas (as given by Beach, 1985); C 1s at 290.84 eV in CH4 gas (as given by Wang and Chong, 2025); Si 2p3/2 at 107.1 eV in SiH4 gas (our estimate from the 107.3 eV that Ozaki et al., 2016 give for Si 2p, which we take for the doublet's centre).", "known_errors": "Our lab check was on OH, water and small molecules on oxides, half of them on TiO₂. r²SCAN missed 14 measured shifts between two lines of one element in one sample by 0.30 eV on average, or 11% of their mean size (HSE06 by 0.31 eV and PBEsol by 0.29 eV), and by 1.1 at most, and had the right sign in 14 of the 14 of 0.2 eV or more. It missed 4 distances between lines of unlike elements by 0.34 eV on average, or 0.16% (HSE06 by 0.26 eV and PBEsol by 0.53 eV), and by 0.5 at most. That met our own marks. It had no case like this one, with such a species on this sort of substrate, so these values' errors may be larger. On the molecules by which we chose the PAW files, r²SCAN's shifts differed on average from those of all-electron PySCF, whose whole core relaxes, by 0.03 eV for O (2%; 8 molecules; 0.05 eV in the final-state part alone), 0.03 eV for F (3%; 8 molecules; 0.01 eV in the final-state part alone), 0.05 eV for C (1%; 10 molecules; 0.03 eV in the final-state part alone) and 0.18 eV for Si (7%; 6 molecules; 0.11 eV in the final-state part alone). In tests on a few insulators and semiconductors, a line moved by 0.03 eV on average and 0.16 at most with the holes twice as far apart, at the same coverage (21 holes, in PBEsol); by 0.03 eV on average and 0.10 at most with a thicker slab (9 holes, in PBEsol); by 0.01 eV on average and 0.08 at most with a finer k-mesh (15 holes, in PBEsol); by 0.03 eV on average and 0.13 at most with a cutoff of 600 eV and exact projectors (9 holes, in r²SCAN). Between our thin slabs of one compound, the distance of the substrate's own lines from each other varies by up to about 0.4 eV (0.7 in SrTiO₃). No shift of a surface species from a free molecule was checked against measurements, and such a one also has the error of the face's vacuum level. The lines are for this coverage, and include the field of the species in the other cells. In three PBEsol tests outside metals, a quarter of the coverage moved a line by 0.14 to 0.37 eV, or 14 to 27% of the species' change to the vacuum level. A line also depends on its structure: bonds 0.02 Å shorter moved one molecule's Hf 4f by 0.22 eV.", "substrate": {"about": "Its own lines are of a hole on one atom near the clean slab's middle, which is only 4 Å under its outermost atoms, moved by their initial-state shifts to the mean of that element's atoms there.", "binding_energy_eV": {"Si 2p3/2": {"r²SCAN": 108.64, "HSE06": 108.69, "PBEsol": 108.4}, "O 1s": {"r²SCAN": 537.97, "HSE06": 537.95, "PBEsol": 537.94}}, "electronic_permittivity_in_the_slab's_middle_in_r²SCAN": 2.2, "change_of_the_vacuum_level_from_the_clean_face's_in_r²SCAN_eV": 0.06}, "lines": [{"line": "O 1s", "atom": "O1", "which_is": "O in C2F3O2, bonded to C, and to Si of the surface", "atoms_like_it_with_itself": 1, "bond_lengths_ang": {"C": [1.32], "surface Si": [1.67]}, "height_over_the_clean_face's_outermost_heavy_atom_ang": 0.1, "binding_energy_eV": {"r²SCAN": 539.56, "HSE06": 539.57, "PBEsol": 539.51}, "shifts": [{"from": "the substrate's own line", "eV": {"r²SCAN": 1.59, "HSE06": 1.61, "PBEsol": 1.57}, "initial-state_part_in_r²SCAN_eV": 1.48, "final-state_part_in_r²SCAN_eV": 0.11}, {"from": "free CF3COOH's O bonded to C", "eV": {"r²SCAN": 0.1, "HSE06": 0.07, "PBEsol": 0.03}, "initial-state_part_in_r²SCAN_eV": 1.17, "final-state_part_in_r²SCAN_eV": -1.07}], "in_r²SCAN": {"bader_charge_without_and_with_the_hole_e": [-1.37, -0.78], "species'_gain_of_bader_electrons_with_the_hole": 0.14, "correction_for_the_hole's_images_already_included_eV": 2.1}}, {"line": "F 1s", "atom": "F2", "which_is": "F in C2F3O2, bonded to C", "atoms_like_it_with_itself": 3, "bond_lengths_ang": {"C": [1.33]}, "height_over_the_clean_face's_outermost_heavy_atom_ang": 2.5, "binding_energy_eV": {"r²SCAN": 694.09, "HSE06": 694.14, "PBEsol": 694.02}, "shifts": [{"from": "free CF3COOH's F bonded to C", "eV": {"r²SCAN": -0.49, "HSE06": -0.48, "PBEsol": -0.52}, "initial-state_part_in_r²SCAN_eV": 0.13, "final-state_part_in_r²SCAN_eV": -0.62}], "in_r²SCAN": {"bader_charge_without_and_with_the_hole_e": [-0.66, 0.08], "species'_gain_of_bader_electrons_with_the_hole": 0.06, "range_of_the_like_atoms'_initial-state_shifts_from_this_one_eV": [0.0, 0.07], "correction_for_the_hole's_images_already_included_eV": 2.31}}, {"line": "C 1s", "atom": "C3", "which_is": "C in C2F3O2, bonded to 2 O and C", "atoms_like_it_with_itself": 1, "bond_lengths_ang": {"O": [1.2, 1.32], "C": [1.55]}, "height_over_the_clean_face's_outermost_heavy_atom_ang": 1.1, "doubt": "Its energy was slow to settle, probably as electrons drifted into a level that the hole pulls down. So every functional's value may include some or all of that transfer, and a measured line may be split, or lie higher. ", "binding_energy_eV": {"r²SCAN": 295.6, "HSE06": 295.92, "PBEsol": 295.39}, "shifts": [{"from": "free CF3COOH's C bonded to 2 O and C", "eV": {"r²SCAN": -0.8, "HSE06": -0.73, "PBEsol": -0.85}, "initial-state_part_in_r²SCAN_eV": 0.34, "final-state_part_in_r²SCAN_eV": -1.14}], "in_r²SCAN": {"bader_charge_without_and_with_the_hole_e": [1.76, 0.6], "species'_gain_of_bader_electrons_with_the_hole": 0.17, "correction_for_the_hole's_images_already_included_eV": 2.15}}, {"line": "O 1s", "atom": "O4", "which_is": "O in C2F3O2, bonded to C", "atoms_like_it_with_itself": 1, "bond_lengths_ang": {"C": [1.2]}, "hydrogen_bonds": ["accepted from O, 2.14 Å from the H"], "height_over_the_clean_face's_outermost_heavy_atom_ang": 1.1, "binding_energy_eV": {"r²SCAN": 538.63, "HSE06": 538.66, "PBEsol": 538.59}, "shifts": [{"from": "the substrate's own line", "eV": {"r²SCAN": 0.66, "HSE06": 0.71, "PBEsol": 0.65}, "initial-state_part_in_r²SCAN_eV": 0.52, "final-state_part_in_r²SCAN_eV": 0.14}, {"from": "free CF3COOH's O bonded to C", "eV": {"r²SCAN": -0.84, "HSE06": -0.83, "PBEsol": -0.89}, "initial-state_part_in_r²SCAN_eV": 0.21, "final-state_part_in_r²SCAN_eV": -1.05}], "in_r²SCAN": {"bader_charge_without_and_with_the_hole_e": [-1.16, -0.65], "species'_gain_of_bader_electrons_with_the_hole": 0.12, "correction_for_the_hole's_images_already_included_eV": 2.17}}, {"line": "C 1s", "atom": "C5", "which_is": "C in C2F3O2, bonded to 3 F and C", "atoms_like_it_with_itself": 1, "bond_lengths_ang": {"F": [1.33, 1.33, 1.35], "C": [1.55]}, "height_over_the_clean_face's_outermost_heavy_atom_ang": 2.2, "binding_energy_eV": {"r²SCAN": 298.48, "HSE06": 298.75, "PBEsol": 298.23}, "shifts": [{"from": "free CF3COOH's C bonded to 3 F and C", "eV": {"r²SCAN": -0.65, "HSE06": -0.63, "PBEsol": -0.68}, "initial-state_part_in_r²SCAN_eV": 0.11, "final-state_part_in_r²SCAN_eV": -0.76}], "in_r²SCAN": {"bader_charge_without_and_with_the_hole_e": [1.89, 0.94], "species'_gain_of_bader_electrons_with_the_hole": 0.08, "correction_for_the_hole's_images_already_included_eV": 2.28}}, {"line": "Si 2p3/2", "atom": "Si6", "which_is": "surface Si bonded to 3 O, and to O of the species", "atoms_like_it_with_itself": 1, "bond_lengths_ang": {"O": [1.6, 1.6, 1.61], "species O": [1.67]}, "height_over_the_clean_face's_outermost_heavy_atom_ang": -1.4, "binding_energy_eV": {"r²SCAN": 109.06, "HSE06": 109.12, "PBEsol": 108.8}, "shifts": [{"from": "the substrate's own line", "eV": {"r²SCAN": 0.41, "HSE06": 0.43, "PBEsol": 0.4}, "initial-state_part_in_r²SCAN_eV": 0.41, "final-state_part_in_r²SCAN_eV": 0.0}], "in_r²SCAN": {"bader_charge_without_and_with_the_hole_e": [3.23, 3.5], "correction_for_the_hole's_images_already_included_eV": 1.96}}], "agreement_of_the_functionals": {"shifts_whose_sign_they_agree_on": 7, "shifts_whose_sign_they_disagree_on": 0, "other_shifts_within_0.1_eV_of_zero_in_one_or_more": 1, "their_mean_span": "0.06 eV, or 8% of the shifts' mean size"}, "clean_face's_top_atoms'_binding_energies_in_r²SCAN_eV": ["O bonded to H and Si, 0.3 Å deep: 538.52", "Si bonded to 4 O, 1.4 Å deep: 108.74", "O bonded to 2 Si, 1.3 Å deep: 538.13", "Si bonded to 4 O, 1.8 Å deep: 108.64", "O bonded to 2 Si, 1.9 Å deep: 538.04", "Si bonded to 4 O, 2.3 Å deep: 108.73", "O bonded to 2 Si, 2.9 Å deep: 537.98", "Si bonded to 4 O, 2.9 Å deep: 108.63"], "structure": {"about": "In Å, with z along the outward normal. The atoms with lines are numbered, and the rest of the species and the slab's nearest atoms follow.", "cell_ang": [[12.857, 0.0, 0.0], [-2.052, 12.692, 0.0], [0.0, 0.0, 22.0]], "atoms": ["O1 0.00 0.00 0.00", "F2 0.25 -1.15 2.40", "C3 -0.79 0.45 0.96", "O4 -1.35 1.51 1.02", "C5 -0.93 -0.62 2.07", "Si6 0.24 0.69 -1.51", "F -1.72 -1.61 1.64", "F -1.48 -0.09 3.16", "O -1.09 1.49 -1.88", "O 1.52 1.65 -1.39", "O 0.46 -0.53 -2.54", "H -3.09 2.59 0.41", "H -3.53 -1.01 0.36", "O -3.49 -0.43 -0.41", "Si -2.30 1.44 -2.95", "Si 2.58 2.40 -2.37", "Si 1.45 -1.75 -2.93", "O -3.79 3.11 0.00", "O 2.05 2.16 -3.88", "O 2.65 -1.72 -1.85", "O 0.22 -3.65 -0.34", "H 1.09 -3.48 0.02"]}, "run_times": ["the ground state of a slab in VASP, in PBEsol and then r²SCAN and then HSE06, with its answer to a field (117 atoms): 1,302 s on 16 vCPUs (AMD EPYC).", "a core hole of a slab in VASP, in PBEsol and then r²SCAN and then HSE06, 6 runs (117 atoms): 628 to 931 s each on 16 vCPUs (AMD EPYC, Intel Xeon)."]}